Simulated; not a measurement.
{"formula": "ThSbSe", "space_group": "P4/nmm", "property": "optical response and colour of a metal", "method": {"name": "r²SCAN+rVV10", "program": "dft", "known_error": "In our tests on 21 metals, its reflectance near 633 nm missed the measured one by 4 percentage points in the median, but by 19 to 28 in copper, TiN and AuAl₂, and in an earlier test by 38 in VN."}, "notes": ["The spectrum is that of independent particles, without local fields or spin–orbit coupling. The free electrons' damping isn't calculated, but taken as 0.1 eV. The transitions between bands are smeared by 0.1 eV, and their lifetimes, which would smooth peaks and dips, are left out.", "A reflectance is a flat surface's at normal incidence, and the colour is that of its mirror reflection in daylight. They and ε are means over polarisations. The film is free-standing and has that mean ε, and the sunlight is AM1.5G. The sphere is far smaller than the wavelength, and a value for a range is a mean over photon energy. The dip is the lowest clear local minimum from 390 to 750 nm, and its place is only rough.", "The lowest plasmon is taken as the first energy at which ε₁ rises through zero with an ε₂ under 2, or under 5 if that zero is sharp. The strongest peak of energy loss can lie far higher. Over 8 eV ε₁ often grazes zero, so the plasmon can be many eV wide, and another zero could have counted. Its energy hasn't been tested against measurement."], "structure": {"origin_choice": 2, "cell": {"a": 4.266, "c": 8.758}, "sites": [["Th", "2c", 0.25, 0.25, 0.2865], ["Sb", "2a", 0.75, 0.25, 0], ["Se", "2c", 0.25, 0.25, 0.6321]], "relaxed_in": "r²SCAN+rVV10", "starting_structure": "a calculated one from the Materials Project"}, "values": {"unscreened_plasma_energy_of_free_electrons_eV": 4.58, "least_unscreened_plasma_energy_over_polarisations_eV": 1.32, "polarisation_of_plasmon_and_onset": "across c", "lowest_plasmon_eV": 16.32, "interband_onset_eV": null, "reflectance_percent": {"450 nm": 41, "550 nm": 32, "633 nm": 34, "650 nm": 36}, "permittivity_at_633_nm": {"ε1": 4.2, "ε2": 5.7}, "dip_in_reflectance": {"wavelength_nm": 600, "reflectance_percent": 30}, "interband_ε2": {"0.5 eV": 20, "0.75 eV": 12, "1 eV": 12, "1.25 eV": 8.5, "1.5 eV": 7.3, "2 eV": 5.3, "3 eV": 11, "5 eV": 13}, "colour_CIELAB": {"L*": 64, "a*": 2, "b*": -9, "C*": 9}, "sunlight_absorbed_by_an_opaque_piece_percent": 52, "daylight_through_a_10_nm_film_percent": 51, "width_of_hyperbolic_range_eV": 0.68, "absorption_of_a_small_sphere_in_water_um2_per_um3": {"400 to 700 nm": 14, "700 to 1350 nm": 8.5}, "mean_interband_ε2_from_800_to_2500_nm": 11}, "ground_state": {"method": "r²SCAN+rVV10", "program": "dft", "energy_above_hull_meV_per_atom": 26, "magnetic_order": "none"}, "notes_on_the_results": {"notes": ["The free electrons' plasma energy is 4.58 eV (5.5 across c and 1.3 along c). The plasmon is given for light polarised across c, where the crystal conducts best. That polarisation's ε₁ first rises through zero at 1.95 eV, but with an ε₂ of 6.2 that is too damped to count as a plasmon. The lowest zero that is sharp, or has little loss, is the plasmon at 16.32 eV.", "Up to 8 eV, the mean ε₂ of the transitions between bands has local peaks of 13 at 3.4 eV and 13 at 4.8 eV. For light polarised across c, the ε₂ of the transitions between bands is already over 1 at 0.3 eV, the lowest energy that is looked at, so no onset is given. A clear window, in which it stays under 1 just above the plasmon, is looked for only where the plasmon lies under 5 eV.", "Between 0.5 and 5 eV, a small sphere of it in water absorbs with its most prominent peak at 1.88 eV, where its cross-section for each volume is 19 μm² per μm³ and ε is −1.2 + 6.6i for the polarisation that absorbs most. By 5 eV that cross-section has risen further, to 36. The sphere's plasmon needs ε₁ near −3.5 and a small ε₂.", "From 0.69 eV to 1.37 eV the crystal is hyperbolic: ε₁ is negative for one polarisation and positive for another, and in both larger in size than ε₂. The loss matters least at 0.83 eV, where ε is −36 + 21i across c and 11 + 6.8i along c. Its lower end is set by the positive ε₁, and just beyond it ε is 7.3 + 7.5i along c. Its upper end is set by the negative ε₁, and just beyond it ε is −10 + 10i across c."]}, "run_times": {"this_property": ["r²SCAN+rVV10 single point with independent-particle optics (6 atoms, 384 k-points, 69 empty bands): 19 min on 4 vCPUs (AMD EPYC)."]}}